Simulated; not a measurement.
{"formula": "DyFe3(BO3)4", "space_group": "P3_121", "property": "relaxed structure and formation energy", "method": {"name": "r²SCAN+U (U = 2.5 eV on Fe)", "program": "our DFT code", "known_error": "On oxides and halides with a U in our tests, it missed measured formation enthalpies by 0.03 eV per atom and volumes by 1% on average. Its competing phases and elements may have used any of our builds. Put on one zero, their energies agreed within 0.13 meV per atom in nine of ten, but about one magnetic run in fifty ended in another state."}, "notes": ["A learned potential took the relaxation's first steps, and DFT finished it. No distortion of lower symmetry was looked for, except any that an order of spins or orbitals brings, so the crystal may be unstable against one.", "The hull is built from a list of measured and predicted phases of these elements, in the same method. Most of those were relaxed by a learned potential and then loosely by DFT, which in a few left the potential's cell as it was.", "The energies of the metals with a U, and of O₂, F₂ and Cl₂, each have a shift that is fitted to measured formation enthalpies.", "A label such as Fe1 counts that element's sites, in the structure's order.", "Dy is calculated as trivalent, with its 4f electrons held in the core, so their moment and levels are left out. Its PAW file is pslibrary's, regenerated with an added f projector that was set by agreement with VASP.", "Holding 4f in the core leaves false steps in formation energy from one lanthanide to the next. In our tests against measurement, and relative to La₂O₃, the sesquioxides in plain r²SCAN are bound too weakly by 0.4 eV for each Pr, 0.25 for Nd and 0.1 for Sm, and too strongly by up to 0.1 for Tb to Er and 0.2 for Tm. Gd's and Lu's, with 4f in the valence, are 0.15 and 0.2 too weak on that scale. The steps are smaller in alloys. The energy above the hull mostly cancels these steps. A frozen 4f shell overstates the lanthanides' contraction. In our r²SCAN tests against measured cells, insulators' volumes were typically 2% too large with Pr or Nd and 1 to 2% too small with Dy to Tm, against 0.5% too large with Y, La or Lu.", "Its gap is called direct or indirect in the zone of the magnetic cell, which is twice as large as the crystal's primitive cell and folds its bands.", "In our tests on oxides, the gap in r²SCAN with a U missed measured ones by 0.5 eV on average, and was about as often too wide as too narrow.", "r²SCAN+U can choose the wrong magnetic order, or give one to a crystal that really has none."], "values": {"formation_energy_eV_per_atom": -2.504, "energy_above_hull_meV_per_atom": 19, "band_gap_eV": 2.69, "gap_is_direct": true, "least_direct_gap_eV": 2.69, "density_g_per_cm3": 4.74, "volume_Å3_per_atom": 9.91, "magnetic_order_without_4f_moments": "antiferromagnetic", "kind_of_order_is_decided_in_this_method": true, "net_moment_without_4f_moments_μB_per_formula_unit": 0.0, "dimensions_of_bonding": 3, "is_polar": false, "nearest_neighbours_Å": {"B–O": 1.36, "Fe–O": 1.97, "Dy–O": 2.31}, "neighbours": {"Dy": "8 O (6 at 2.31 to 2.39 and 2 at 2.77 Å) [2 more O at 3.16 Å]", "Fe1 and Fe2": "6 O at 1.97 to 2.08 Å [FeO₆ octahedron, angles 75 to 104°]", "B1, B2 and B3": "3 O at 1.36 to 1.38 Å", "O1, O2 and O5": "1 B at 1.37 to 1.38 Å and 2 Fe at 2.01 to 2.05 Å", "O3, O4 and O6": "1 B at 1.36 to 1.38 Å, 1 Fe at 1.97 to 2.00 Å (B–O–Fe 127 to 136°) and 1 Dy at 2.31 to 2.39 Å", "O7": "1 B at 1.38 Å, 2 Fe at 2.05 and 2.08 Å and 1 Dy at 2.77 Å"}, "shortest_distances_of_other_pairs_Å": {"Dy–B": 2.92, "Fe–Fe": 3.17, "Dy–Fe": 3.65}, "lowest_mixture_of_other_formulas": [{"formula": "DyB3O6", "space_group": "Pnma", "share_of_atoms": 0.5, "formation_energy_eV_per_atom": -3.096, "structure_is_from": "the Materials Project"}, {"formula": "Fe2O3", "space_group": "R-3c", "share_of_atoms": 0.25, "formation_energy_eV_per_atom": -1.703, "structure_is_from": "the Materials Project"}, {"formula": "FeBO3", "space_group": "R-3c", "share_of_atoms": 0.25, "formation_energy_eV_per_atom": -2.195, "structure_is_from": "the Materials Project"}], "energy_above_that_mixture_meV_per_atom": 19}, "structure": {"cell": {"a": 9.523, "c": 7.568}, "sites": [["Dy", "3a", 0.336, 0, "1/3"], ["Fe", "3a", 0.8833, 0, "1/3"], ["Fe", "6c", 0.2102, 0.6629, 0.9861], ["B", "3b", 0.3317, 0, "5/6"], ["B", "3b", 0.7786, 0, "5/6"], ["B", "6c", 0.1282, 0.6784, 0.4818], ["O", "3b", 0.1877, 0, "5/6"], ["O", "3b", 0.9224, 0, "5/6"], ["O", "6c", 0.0038, 0.5301, 0.8531], ["O", "6c", 0.1234, 0.818, 0.5105], ["O", "6c", 0.1453, 0.4747, 0.1556], ["O", "6c", 0.1474, 0.7856, 0.1468], ["O", "6c", 0.2809, 0.7009, 0.4515]], "relaxed_in": "r²SCAN+U (U = 2.5 eV on Fe)", "before_relaxation": {"source": "a calculated one from the Materials Project", "space_group": "P3_121", "cell": {"a": 9.618, "c": 7.668}, "sites": [["Dy", "3a", 0.3358, 0, "1/3"], ["Fe", "3a", 0.8844, 0, "1/3"], ["Fe", "6c", 0.2137, 0.6653, 0.9895], ["B", "3b", 0.3324, 0, "5/6"], ["B", "3b", 0.7792, 0, "5/6"], ["B", "6c", 0.1237, 0.6756, 0.4866], ["O", "3b", 0.1884, 0, "5/6"], ["O", "3b", 0.923, 0, "5/6"], ["O", "6c", 0.0102, 0.5349, 0.8519], ["O", "6c", 0.1234, 0.8174, 0.5134], ["O", "6c", 0.1446, 0.4752, 0.1577], ["O", "6c", 0.1477, 0.7869, 0.1512], ["O", "6c", 0.2744, 0.6927, 0.4628]]}}, "notes_on_the_results": {"notes": ["Through its 8 O, Dy shares edges with 2 Fe and 2 B, and corners with 6 Fe and 4 B. Through its 6 O, Fe1 shares edges with 2 Fe, and corners with 2 Dy and 6 B. Through its 6 O, Fe2 shares edges with 1 Dy and 2 Fe, and corners with 2 Dy and 6 B. Through its 3 O, B1 shares corners with 6 Fe. Through its 3 O, B2 shares corners with 2 Dy and 4 Fe. Through its 3 O, B3 shares an edge with 1 Dy, and corners with 1 Dy and 4 Fe.", "The formation energy is relative to hcp Dy (taken without spin, though weak 5d moments would lower that metal by about 20 meV per atom in r²SCAN with 4f frozen), Fe's fitted energy, α-rhombohedral B and O₂'s fitted energy.", "Another structure of this formula, one from the Materials Project in space group R32, lies 2 meV per atom above the crystal, which counts as a tie, and has nearly the same volume.", "The relaxed crystal is itself among the listed phases, one from the Materials Project, and the Materials Project or the COD lists a sample in its space group.", "Occupations of the d shells' natural orbitals, out of 1 for each spin, with U = 2.5 eV on Fe: Fe1, majority 1.00 × 3, 0.99 × 2 and minority 0.24 × 2, 0.08, 0.07, 0.06; Fe2, majority 1.00 × 3, 0.99 × 2 and minority 0.25, 0.24, 0.09, 0.08, 0.06."]}, "run_times": {"relaxation_and_ground_state": ["The learned potential PET-OMat, first guess at the structure, which DFT may not use (60 atoms): 10 s on 4 vCPUs (Intel Xeon).", "Our DFT code, r²SCAN+U single point, 63 runs (spin-polarised): from 16 s (60 atoms, 18 k-points, light settings) to 2.6 min (120 atoms, 24 k-points, light settings) on 16 vCPUs (AMD EPYC), summing to 33 min.", "Our DFT code, r²SCAN+U single point (60 atoms, 18 k-points, light settings): 33 s on 4 vCPUs (AMD EPYC).", "Our DFT code, r²SCAN+U relaxation, 3 runs (spin-polarised): from 36 s (60 atoms, 18 k-points, 6 steps) to 64 s (120 atoms, 9 k-points, 5 steps) on 16 vCPUs (AMD EPYC), summing to 2.5 min.", "Our DFT code, r²SCAN+U single point with band energies, 3 runs (120 atoms, 36 k-points, spin-polarised): from 1.7 min (bands at 9 k-points) to 5.1 min (bands at 37 k-points) on 16 vCPUs (AMD EPYC), summing to 11 min.", "Together these used 12 vCPU-hours."]}}